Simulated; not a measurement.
{"formula": "BaMg5Pd2", "space_group": "Immm", "property": "Bader charges", "method": {"name": "r²SCAN, with Bader's analysis of the density", "program": "our DFT code", "known_error": "In our tests on over 100 crystals, our DFT code's and VASP's mean charges of an element differed by 0.01 e in the median, and by about 0.3 e at most, in perchlorates, where our DFT code's match a calculation with all the electrons."}, "notes": ["A Bader charge is not an oxidation state: in a salt it's usually smaller, and in an alloy it also counts how the atoms share the space.", "Our own script averages the atoms' charges, and gives any maximum of the density on a bond between two like atoms of a non-metal or metalloid to those atoms.", "Electrons between the atoms, as in an electride, count as an atom's unless the density has a maximum there."], "values": {"mean_charges_e": {"Ba": 1.17, "Mg": 1.14, "Pd": -3.42}, "mean_basin_volumes_Å3": {"Ba": 30.2, "Mg": 12.2, "Pd": 50.1}}, "structure": {"cell": {"a": 4.392, "b": 8.201, "c": 10.62}, "sites": [["Ba", "2a", 0, 0, 0], ["Mg", "2d", 0.5, 0, 0.5], ["Mg", "8l", 0, 0.1831, 0.3336], ["Pd", "4j", 0.5, 0, 0.2551]], "relaxed_in": "r²SCAN", "starting_structure": "a calculated one from the Alexandria database"}, "ground_state": {"method": "r²SCAN", "program": "our DFT code", "energy_above_hull_meV_per_atom": 10, "magnetic_order": "none"}, "run_times": {"this_property": ["Our DFT code, r²SCAN single point with Bader charges (8 atoms, 540 k-points): 25 s on 4 vCPUs (AMD EPYC)."]}}